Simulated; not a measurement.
{"formula": "CaMgP2Se6", "space_group": "R3", "property": "Seebeck coefficient against doping and temperature", "of": {"carriers": "electrons"}, "method": {"name": "Boltzmann equation at a constant relaxation time, on r²SCAN's bands with spin–orbit coupling and without rVV10", "program": "The DFT code and BoltzTraP2 26.3.1", "known_error": "In our only tests with gaps over 1 eV in r²SCAN, on three oxides and TiCoSb, whose gaps reach 2.2 eV, it fell short of all 14 measured coefficients, typically by a third."}, "notes": ["BoltzTraP2 interpolated the bands from 218 k-points that symmetry leaves distinct, and misses further points near the edges by about 1 meV.", "Each mass is that of one parabolic band with as many electrons and the same conductivity or Seebeck coefficient.", "While one sign of carrier conducts, the coefficient depends on how the relaxation time changes with energy, and not on its length. The second set of values has scattering in proportion to the density of states, which in doped crystals missed measurements by more, nearly always falling short, and sometimes had the wrong sign.", "The highest power factor is sought among the dopings of 10¹⁷ to 10²¹ per cm³ that give the coefficient the carriers' own sign, and leave the Fermi level within 0.5 eV of the gap.", "Doping only moves the Fermi level in the static crystal's bands, which is crude at 10²¹ per cm³. Phonon drag and polarons are left out, and whether the crystal can be so doped or so heated isn't calculated.", "The remaining notes are on the crystal's structure and ground state.", "The gap in r²SCAN+rVV10 is typically 20 to 30% too narrow, by our tests."], "caution": "Some of these results are doubtful; see the notes after them.", "values": {"net_doping_per_cm3": [1e+18, 1e+19, 1e+20, 1e+21], "seebeck_coefficient_microvolt_per_K": {"300 K": [-597, -399, -204, -42], "600 K": [-661, -462, -264, -78], "900 K": [-695, -496, -298, -104]}, "seebeck_coefficient_with_scattering_by_density_of_states_microvolt_per_K": {"300 K": [-573, -376, -188, -35], "600 K": [-645, -447, -250, -63], "900 K": [-677, -479, -280, -81]}, "seebeck_coefficient_by_axis_microvolt_per_K": {"a": {"300 K": [-597, -399, -204, -42], "600 K": [-661, -462, -264, -78], "900 K": [-695, -496, -298, -104]}, "c": {"300 K": [-588, -390, -198, -47], "600 K": [-664, -466, -270, -105], "900 K": [-730, -532, -337, -177]}}, "conductivity_over_relaxation_time_1e18_per_ohm_m_s": {"300 K": [0.039, 0.39, 3.8, 34], "600 K": [0.037, 0.37, 3.6, 33], "900 K": [0.034, 0.34, 3.4, 30]}, "conductivity_over_relaxation_time_by_axis_1e18_per_ohm_m_s": {"a": {"300 K": [0.058, 0.58, 5.8, 51], "600 K": [0.055, 0.55, 5.4, 49], "900 K": [0.051, 0.51, 5.1, 45]}, "c": {"300 K": [0.0002, 0.002, 0.019, 0.17], "600 K": [0.00018, 0.0018, 0.018, 0.17], "900 K": [0.00019, 0.0019, 0.019, 0.19]}}, "fermi_level_above_the_conduction_band_bottom_eV": {"300 K": [-0.12, -0.06, 0.01, 0.17], "600 K": [-0.29, -0.17, -0.04, 0.16], "900 K": [-0.47, -0.29, -0.1, 0.15]}, "conductivity_mass_in_electron_masses": {"300 K": [0.73, 0.73, 0.73, 0.82], "600 K": [0.77, 0.77, 0.77, 0.86], "900 K": [0.83, 0.83, 0.83, 0.94]}, "seebeck_mass_in_electron_masses": {"300 K": [2.2, 2.2, 2.1, 1.4], "600 K": [1.8, 1.8, 1.8, 1.3], "900 K": [1.6, 1.6, 1.6, 1.3]}, "highest_power_factor_over_relaxation_time_1e10_W_per_m_K2_s": {"300 K": 17, "600 K": 31, "900 K": 42}, "doping_at_that_power_factor_per_cm3": {"300 K": 2e+20, "600 K": 3e+20, "900 K": 4e+20}, "seebeck_coefficient_at_that_power_factor_microvolt_per_K": {"300 K": -166, "600 K": -170, "900 K": -177}, "gap_of_these_bands_eV": 2.46}, "structure": {"cell": {"a": 6.579, "c": 20.338}, "sites": [["Ca", "3a", 0, 0, 0], ["Mg", "3a", 0, 0, 0.3408], ["P", "3a", 0, 0, 0.615], ["P", "3a", 0, 0, 0.7251], ["Se", "9b", 0.0044, 0.6327, 0.9175], ["Se", "9b", 0.0228, 0.3397, 0.4236]], "relaxed_in": "r²SCAN+rVV10", "starting_structure": "a calculated one from the Materials Project"}, "ground_state": {"method": "r²SCAN+rVV10", "program": "dft", "energy_above_hull_meV_per_atom": 28, "magnetic_order": "none"}, "notes_on_the_results": {"notes": ["The bands have a gap of 2.46 eV, against a gap of 2.50 eV without spin–orbit coupling.", "Within 0.3 eV of their bottom, the conduction bands have minima at a point near k = (0.33, 0.32, 0.39) (2 valleys, in one spin–orbit branch) and at a point near k = (0.33, 0.32, 0.43) (2 valleys, in one spin–orbit branch, 0.02 eV higher). Here k is in the reciprocal axes of the conventional cell. Valleys with a barrier of under 15 meV between them count as one. Where the coupling parts the spins, a valley that is named for a point may lie beside it.", "The values without an axis are for grains of all orientations side by side. It can conduct under 5% as well along c as it does at best, so the coefficient there is of little use."]}, "run_times": {"this_property": ["r²SCAN single point, 2 runs (10 atoms): 9 s (50 k-points) and 20 s (196 k-points) on 4 vCPUs (AMD EPYC).", "r²SCAN single point with band energies, 3 runs (10 atoms, 50 k-points): from 18 s (bands at 38 k-points) to 19 s (bands at 39 k-points) on 4 vCPUs (AMD EPYC), summing to 56 s.", "r²SCAN+SOC single point with band energies, 3 runs (10 atoms, 50 k-points): from 20 s (bands at 35 k-points) to 37 s (bands at 100 k-points) on 16 vCPUs (AMD EPYC), summing to 91 s.", "BoltzTraP2, band interpolation and Boltzmann transport (10 atoms, 20 bands, 218 irreducible k-points): 9 s on 4 vCPUs (AMD EPYC).", "BoltzTraP2, band interpolation and search for valleys (10 atoms, 20 bands, 218 irreducible k-points): 4 s on 4 vCPUs (AMD EPYC).", "Together these used 31 vCPU-minutes."]}}